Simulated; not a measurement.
{"series": "Ions by the loss of OH from Hf(NMe2)(OH)ₙ, in the gas", "what_changes": "the number of OH ligands, n", "about": "These values are gathered from the members' own records, and the series may have further members that aren't given here. A pair of members is compared in the methods that have both. The methods disagree on it if two put it in opposite orders, each by more than any stated margin, and it's otherwise too close to tell if one is within that margin. Signs are counted likewise. A percentage is null where the mean size is within the margin. Agreement between methods doesn't show that they're right.", "quantities": [{"quantity": "the threshold at 0 K of dissociative attachment, with the electron on what is lost, in eV", "methods_and_checks": ["A threshold is the least energy that an electron has to bring for the parts at rest, with no barrier or resonance calculated, and a negative one means that the step gives out energy. Single points in PySCF, in a triple-zeta basis with diffuse functions (quadruple zeta for CCSD(T)), on ωB97X-D3(BJ) structures, with a shared spin–orbit shift and, unless the value is vertical, zero-point energy. A member may never have been made. Each ion has the lowest form that any start reached. Other isomers weren't searched for, and may lie lower. Thresholds of attachment aren't checked against measurements."], "members": [{"member": "e⁻ + Hf(NMe2)(OH) → Hf(NMe2) + OH⁻", "ωB97M-V": 3.91, "PBE0-D3(BJ)": 3.9, "r²SCAN-D4": 3.8, "B2GP-PLYP-D3(BJ)": 3.95, "CCSD(T)": 3.92}, {"member": "e⁻ + Hf(NMe2)(OH)2 → Hf(NMe2)(OH) + OH⁻", "ωB97M-V": 3.7, "PBE0-D3(BJ)": 3.92, "r²SCAN-D4": 4.24, "B2GP-PLYP-D3(BJ)": 3.74, "CCSD(T)": 3.61}, {"member": "e⁻ + Hf(NMe2)(OH)3 → Hf(NMe2)(OH)2 + OH⁻", "ωB97M-V": 3.95, "PBE0-D3(BJ)": 3.87, "r²SCAN-D4": 3.85, "B2GP-PLYP-D3(BJ)": 3.91, "CCSD(T)": 3.85}], "agreement": {"margin": 0.05, "all methods": {"on_each_member's_sign": {"agree": 3, "disagree": 0}, "on_each_pair's_order": {"agree": 0, "disagree": 2, "too_close_to_tell": 1}}, "PBE0-D3(BJ) against ωB97M-V": {"on_each_member's_sign": {"agree": 3, "disagree": 0}, "on_each_pair's_order": {"agree": 0, "disagree": 0, "too_close_to_tell": 3}, "mean_difference": 0.0433, "mean_absolute_difference_as_percent_of_the_mean_size": 2.7, "mean_absolute_difference_in_changes_between_members_as_percent_of_their_mean_size": 120.0}, "r²SCAN-D4 against ωB97M-V": {"on_each_member's_sign": {"agree": 3, "disagree": 0}, "on_each_pair's_order": {"agree": 0, "disagree": 2, "too_close_to_tell": 1}, "mean_difference": 0.11, "mean_absolute_difference_as_percent_of_the_mean_size": 6.5, "mean_absolute_difference_in_changes_between_members_as_percent_of_their_mean_size": 260.0}, "B2GP-PLYP-D3(BJ) against ωB97M-V": {"on_each_member's_sign": {"agree": 3, "disagree": 0}, "on_each_pair's_order": {"agree": 2, "disagree": 0, "too_close_to_tell": 1}, "mean_difference": 0.0133, "mean_absolute_difference_as_percent_of_the_mean_size": 1.0, "mean_absolute_difference_in_changes_between_members_as_percent_of_their_mean_size": 32.0}, "CCSD(T) against ωB97M-V": {"on_each_member's_sign": {"agree": 3, "disagree": 0}, "on_each_pair's_order": {"agree": 2, "disagree": 0, "too_close_to_tell": 1}, "mean_difference": -0.06, "mean_absolute_difference_as_percent_of_the_mean_size": 1.7, "mean_absolute_difference_in_changes_between_members_as_percent_of_their_mean_size": 44.0}}}, {"quantity": "the threshold at 0 K of dissociative ionisation, in eV", "methods_and_checks": ["A threshold is the least energy that an electron has to bring for the parts at rest, with no barrier or resonance calculated, and a negative one means that the step gives out energy. Single points in PySCF, in a triple-zeta basis with diffuse functions (quadruple zeta for CCSD(T)), on ωB97X-D3(BJ) structures, with a shared spin–orbit shift and, unless the value is vertical, zero-point energy. A member may never have been made. Each ion has the lowest form that any start reached. Other isomers weren't searched for, and may lie lower. The check that follows covers only the members that are marked as within it. On 16 measured thresholds of dissociative ionisation (of halomethanes, three hydrides and three carbonyls), ωB97M-V is off by a mean of 0.25 eV (2.1%), which passes the limit of 3% that was set beforehand, as do its trends."], "members": [{"member": "e⁻ + Hf(NMe2)(OH) → Hf(NMe2)⁺ + OH + 2 e⁻", "note": "In the reference determinant of CCSD(T), Hf(NMe2)⁺ is a mixture of spins (⟨S²⟩ is 0.42, against 0.00 for a pure singlet), which makes CCSD(T) less sure.", "ωB97M-V": 11.51, "PBE0-D3(BJ)": 11.38, "r²SCAN-D4": 11.29, "B2GP-PLYP-D3(BJ)": 11.49, "CCSD(T)": 11.63}, {"member": "e⁻ + Hf(NMe2)(OH)2 → Hf(NMe2)(OH)⁺ + OH + 2 e⁻", "ωB97M-V": 11.58, "PBE0-D3(BJ)": 11.39, "r²SCAN-D4": 11.51, "B2GP-PLYP-D3(BJ)": 11.51, "CCSD(T)": 11.62}, {"member": "e⁻ + Hf(NMe2)(OH)3 → Hf(NMe2)(OH)2⁺ + OH + 2 e⁻", "ωB97M-V": 11.59, "PBE0-D3(BJ)": 11.42, "r²SCAN-D4": 11.48, "B2GP-PLYP-D3(BJ)": 11.58, "CCSD(T)": 11.61}], "agreement": {"margin": 0.05, "all methods": {"on_each_member's_sign": {"agree": 3, "disagree": 0}, "on_each_pair's_order": {"agree": 0, "disagree": 0, "too_close_to_tell": 3}}, "PBE0-D3(BJ) against ωB97M-V": {"on_each_member's_sign": {"agree": 3, "disagree": 0}, "on_each_pair's_order": {"agree": 0, "disagree": 0, "too_close_to_tell": 3}, "mean_difference": -0.163, "mean_absolute_difference_as_percent_of_the_mean_size": 1.4, "mean_absolute_difference_in_changes_between_members_as_percent_of_their_mean_size": 75.0}, "r²SCAN-D4 against ωB97M-V": {"on_each_member's_sign": {"agree": 3, "disagree": 0}, "on_each_pair's_order": {"agree": 2, "disagree": 0, "too_close_to_tell": 1}, "mean_difference": -0.133, "mean_absolute_difference_as_percent_of_the_mean_size": 1.2, "mean_absolute_difference_in_changes_between_members_as_percent_of_their_mean_size": 187.5}, "B2GP-PLYP-D3(BJ) against ωB97M-V": {"on_each_member's_sign": {"agree": 3, "disagree": 0}, "on_each_pair's_order": {"agree": 1, "disagree": 0, "too_close_to_tell": 2}, "mean_difference": -0.0333, "mean_absolute_difference_as_percent_of_the_mean_size": 0.3, "mean_absolute_difference_in_changes_between_members_as_percent_of_their_mean_size": 75.0}, "CCSD(T) against ωB97M-V": {"on_each_member's_sign": {"agree": 3, "disagree": 0}, "on_each_pair's_order": {"agree": 0, "disagree": 0, "too_close_to_tell": 3}, "mean_difference": 0.06, "mean_absolute_difference_as_percent_of_the_mean_size": 0.5, "mean_absolute_difference_in_changes_between_members_as_percent_of_their_mean_size": 125.0}}}, {"quantity": "the threshold at 0 K of dissociative attachment, with the electron on what remains, in eV", "methods_and_checks": ["A threshold is the least energy that an electron has to bring for the parts at rest, with no barrier or resonance calculated, and a negative one means that the step gives out energy. Single points in PySCF, in a triple-zeta basis with diffuse functions (quadruple zeta for CCSD(T)), on ωB97X-D3(BJ) structures, with a shared spin–orbit shift and, unless the value is vertical, zero-point energy. A member may never have been made. Each ion has the lowest form that any start reached. Other isomers weren't searched for, and may lie lower. Thresholds of attachment aren't checked against measurements."], "members": [{"member": "e⁻ + Hf(NMe2)(OH)2 → Hf(NMe2)(OH)⁻ + OH", "ωB97M-V": 5.36, "PBE0-D3(BJ)": 5.26, "r²SCAN-D4": 5.41, "B2GP-PLYP-D3(BJ)": 5.42, "CCSD(T)": 5.3}, {"member": "e⁻ + Hf(NMe2)(OH)3 → Hf(NMe2)(OH)2⁻ + OH", "ωB97M-V": 5.32, "PBE0-D3(BJ)": 5.13, "r²SCAN-D4": 5.21, "B2GP-PLYP-D3(BJ)": 5.27, "CCSD(T)": 5.16}], "agreement": {"margin": 0.05, "all methods": {"on_each_member's_sign": {"agree": 2, "disagree": 0}, "on_each_pair's_order": {"agree": 0, "disagree": 0, "too_close_to_tell": 1}}, "PBE0-D3(BJ) against ωB97M-V": {"on_each_member's_sign": {"agree": 2, "disagree": 0}, "on_each_pair's_order": {"agree": 0, "disagree": 0, "too_close_to_tell": 1}, "mean_difference": -0.145, "mean_absolute_difference_as_percent_of_the_mean_size": 2.7, "mean_absolute_difference_in_changes_between_members_as_percent_of_their_mean_size": null}, "r²SCAN-D4 against ωB97M-V": {"on_each_member's_sign": {"agree": 2, "disagree": 0}, "on_each_pair's_order": {"agree": 0, "disagree": 0, "too_close_to_tell": 1}, "mean_difference": -0.03, "mean_absolute_difference_as_percent_of_the_mean_size": 1.5, "mean_absolute_difference_in_changes_between_members_as_percent_of_their_mean_size": null}, "B2GP-PLYP-D3(BJ) against ωB97M-V": {"on_each_member's_sign": {"agree": 2, "disagree": 0}, "on_each_pair's_order": {"agree": 0, "disagree": 0, "too_close_to_tell": 1}, "mean_difference": 0.005, "mean_absolute_difference_as_percent_of_the_mean_size": 1.0, "mean_absolute_difference_in_changes_between_members_as_percent_of_their_mean_size": null}, "CCSD(T) against ωB97M-V": {"on_each_member's_sign": {"agree": 2, "disagree": 0}, "on_each_pair's_order": {"agree": 0, "disagree": 0, "too_close_to_tell": 1}, "mean_difference": -0.11, "mean_absolute_difference_as_percent_of_the_mean_size": 2.1, "mean_absolute_difference_in_changes_between_members_as_percent_of_their_mean_size": null}}}]}